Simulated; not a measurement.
{"formula": "BaGe2As2", "space_group": "P4_2mc", "property": "Seebeck coefficient against doping and temperature", "of": {"carriers": "holes"}, "method": {"name": "Boltzmann equation at a constant relaxation time, on r²SCAN's bands with spin–orbit coupling and without rVV10", "program": "The DFT code and BoltzTraP2 26.3.1", "known_error": "In our tests on 18 doped crystals with gaps under 1 eV in r²SCAN, it missed 76 measured coefficients by 24 μV/K in the median, and nine in ten by under 100. Our checks add no k-points between the lines that a note describes, so a value can occasionally be off by several times what they show, above all where many bands cross near an edge, as in a supercell."}, "notes": ["Each mass is that of one parabolic band with as many holes and the same conductivity or Seebeck coefficient. Those are of the holes alone, and count the undoped crystal's own among them.", "The values without an axis are for grains of all orientations side by side.", "While one sign of carrier conducts, the coefficient depends on how the relaxation time changes with energy, and not on its length. The second set of values has scattering in proportion to the density of states, which in doped crystals missed measurements by more, nearly always falling short, and sometimes had the wrong sign.", "The highest power factor is sought among the dopings of 10¹⁷ to 10²¹ per cm³ that give the coefficient the carriers' own sign, and leave the Fermi level within 0.5 eV of the gap.", "Doping only moves the Fermi level in the static crystal's bands, which is crude at 10²¹ per cm³. Phonon drag and polarons are left out, and whether the crystal can be so doped or so heated isn't calculated."], "caution": "Some of these results are doubtful; see the notes after them.", "values": {"net_doping_per_cm3": [1e+18, 1e+19, 1e+20, 1e+21], "seebeck_coefficient_microvolt_per_K": {"300 K": [334, 153, 45, null], "600 K": [280, 236, 89, null], "900 K": [16, 210, 129, null]}, "seebeck_coefficient_with_scattering_by_density_of_states_microvolt_per_K": {"300 K": [283, 108, 15, null], "600 K": [328, 179, 36, null], "900 K": [216, 205, 61, null]}, "seebeck_coefficient_by_axis_microvolt_per_K": {"a": {"300 K": [334, 153, 46, null], "600 K": [257, 236, 91, null], "900 K": [-30, 197, 133, null]}, "c": {"300 K": [334, 154, 44, null], "600 K": [333, 235, 85, null], "900 K": [146, 242, 120, null]}}, "conductivity_over_relaxation_time_1e18_per_ohm_m_s": {"300 K": [0.091, 0.87, 6.8, null], "600 K": [0.11, 0.79, 6.4, null], "900 K": [0.5, 0.84, 5.7, null]}, "conductivity_over_relaxation_time_by_axis_1e18_per_ohm_m_s": {"a": {"300 K": [0.093, 0.89, 6.9, null], "600 K": [0.11, 0.81, 6.6, null], "900 K": [0.56, 0.88, 6.0, null]}, "c": {"300 K": [0.088, 0.84, 6.5, null], "600 K": [0.099, 0.76, 6.1, null], "900 K": [0.39, 0.77, 5.3, null]}}, "undoped_seebeck_coefficient_microvolt_per_K": {"300 K": -42, "600 K": -36, "900 K": -30}, "undoped_seebeck_coefficient_with_scattering_by_density_of_states_microvolt_per_K": {"300 K": 490, "600 K": 286, "900 K": 207}, "undoped_seebeck_coefficient_by_axis_microvolt_per_K": {"a": {"300 K": -113, "600 K": -89, "900 K": -77}, "c": {"300 K": 154, "600 K": 118, "900 K": 113}}, "undoped_conductivity_over_relaxation_time_1e18_per_ohm_m_s": {"300 K": 0.00043, "600 K": 0.071, "900 K": 0.49}, "undoped_conductivity_over_relaxation_time_by_axis_1e18_per_ohm_m_s": {"a": {"300 K": 0.00047, "600 K": 0.079, "900 K": 0.56}, "c": {"300 K": 0.00034, "600 K": 0.055, "900 K": 0.37}}, "undoped_carriers_of_each_sign_per_cm3": {"300 K": 2400000000000000.0, "600 K": 4.7e+17, "900 K": 3.8e+18}, "fermi_level_below_the_valence_band_top_eV": {"300 K": [-0.03, 0.04, 0.23, null], "600 K": [-0.12, 0.0, 0.21, null], "900 K": [-0.13, -0.05, 0.18, null]}, "conductivity_mass_in_electron_masses": {"300 K": [0.31, 0.32, 0.42, null], "600 K": [0.35, 0.36, 0.44, null], "900 K": [0.4, 0.41, 0.49, null]}, "seebeck_mass_in_electron_masses": {"300 K": [0.29, 0.29, 0.33, null], "600 K": [0.3, 0.31, 0.34, null], "900 K": [0.33, 0.33, 0.36, null]}, "highest_power_factor_over_relaxation_time_1e10_W_per_m_K2_s": {"300 K": 2.1, "600 K": 5.6, "900 K": 9.6}, "doping_at_that_power_factor_per_cm3": {"300 K": 1e+19, "600 K": 4e+19, "900 K": 9e+19}, "seebeck_coefficient_at_that_power_factor_microvolt_per_K": {"300 K": 136, "600 K": 136, "900 K": 136}, "gap_of_these_bands_eV": 0.42}, "structure": {"cell": {"a": 7.815, "c": 8.663}, "sites": [["Ba", "2a", 0, 0, 0], ["Ba", "2c", 0, 0.5, 0.023], ["Ge", "4e", 0.1633, 0.5, 0.6076], ["Ge", "4e", 0.3346, 0.5, 0.3673], ["As", "8f", 0.2307, 0.2457, 0.7555]], "relaxed_in": "r²SCAN+rVV10", "starting_structure": "a measured one from the Crystallography Open Database"}, "ground_state": {"method": "r²SCAN+rVV10", "program": "dft", "energy_above_hull_meV_per_atom": 0, "magnetic_order": "none"}, "notes_on_the_results": {"notes": ["The undoped crystal's own electrons and holes change the coefficient by 10 μV/K or more up to 10¹⁸ per cm³ at 600 K and up to 10¹⁹ at 900 K, and the second set's often at heavier doping and lower temperature too. Those values hang on the gap, and on giving electrons and holes the same relaxation time. r²SCAN usually makes a gap too narrow. HSE06 gives these bands a gap of 0.69 eV.", "The bands have a gap of 0.42 eV, against a gap of 0.42 eV without spin–orbit coupling.", "Within 0.3 eV of their top, the valence bands have maxima at Γ (one valley).", "The sums count the calculated bands' states within 1.2 eV of the band edges, with BoltzTraP2's limit on the Fermi function's argument (fd._FD_XMAX) set to 60. For the second set, our script finds the mean squared velocity at each energy in bins of 0.005 meV, on up to eight randomly shifted k-meshes.", "BoltzTraP2 interpolated the bands from 319 k-points that symmetry leaves distinct, and misses further points near the edges by about 2 meV. The crystal's lattice planes lie up to 8.7 Å apart, so each k-point near a band edge was put on a line of 20 across the zone, at right angles to those planes. As a check, the sums were repeated with lines of half as many, and with a Fourier series that is smoother from one line to the next, each time with other random shifts. That changes the given tables of Seebeck coefficients and conductivities by 1% or less, with a coefficient's size taken as at least 86 μV/K and at most 500.", "The undoped values hang on the gap, and the coefficient above all on the assumption that electrons and holes have the same relaxation time. At 300, 600 and 900 K the two sets disagree even in its sign, so the bands alone don't settle it. At 300 K they hold only for a perfect crystal, since a real one's defects can outnumber so few carriers.", "A null Seebeck coefficient at one doping is where the Fermi level would lie over 0.5 eV beyond the gap, which wasn't calculated.", "The remaining notes are on the crystal's structure and ground state.", "In r²SCAN+rVV10, a gap as narrow as this crystal's is often half the real one, or less."]}, "run_times": {"this_property": ["r²SCAN single point, 2 runs (20 atoms): 18 s (3×3×3 k-mesh) and 43 s (5×5×5 k-mesh) on 4 vCPUs (AMD EPYC).", "r²SCAN single point with band energies, 2 runs (20 atoms, 48 k-points): 18 s (bands at 16 k-points) and 30 s (bands at 46 k-points) on 16 vCPUs (AMD EPYC).", "r²SCAN+SOC single point with band energies, 3 runs (20 atoms, 36 k-points): from 45 s (bands at 18 k-points) to 2.5 min (bands at 81 k-points) on 16 vCPUs (AMD EPYC), summing to 5.5 min.", "r²SCAN+SOC single point with band energies, 2 runs (20 atoms, 36 k-points): 5.5 min (bands at 87 k-points) and 7.9 min (bands at 88 k-points) on 16 vCPUs (Intel Xeon).", "BoltzTraP2, band interpolation and Boltzmann transport, 3 runs (20 atoms, 22 bands): from 9 s to 14 s (both of those: 319 irreducible k-points) on 4 vCPUs (Intel Xeon), summing to 34 s.", "BoltzTraP2, band interpolation and search for valleys (20 atoms, 22 bands, 150 irreducible k-points): 2 s on 4 vCPUs (Intel Xeon).", "Together these used 5.4 vCPU-hours."]}}